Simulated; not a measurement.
{"formula": "Ba2SrCa3Te6", "space_group": "C2/m", "property": "band gap", "method": {"name": "HSE06, without phonons or spin–orbit coupling, but for the values that name the coupling", "program": "dft", "known_error": "In our tests on 150 semiconductors to which it gave 1 to 4 eV, HSE06 missed the measured gap by 0.3 eV on average, and was up to about 1 eV too narrow in ionic ones."}, "notes": ["HSE06's band edges were sought on its k-mesh, at points where the ground state's bands lie at or near their edges, and where its own levels pointed to a narrower gap. So a place that symmetry doesn't fix is usually taken from those bands, and is only rough.", "The change that spin–orbit coupling makes to the gap is from HSE06 made self-consistent with it.", "In our tests on 16 gaps under 4 eV, HSE06 with the coupling was 0.2 eV narrower than measured on average, and it can be 1 eV narrower in an ionic crystal.", "Coordinates of k are in the reciprocal axes of the conventional cell."], "structure": {"cell": {"a": 20.435, "b": 4.68, "c": 9.386, "beta": 103.44}, "sites": [["Ba", "4i", 0.3341, 0, 0.6683], ["Sr", "2a", 0, 0, 0], ["Ca", "2c", 0, 0, 0.5], ["Ca", "4i", 0.3332, 0, 0.1655], ["Te", "4i", 0.1607, 0, 0.5979], ["Te", "4i", 0.1691, 0, 0.0669], ["Te", "4i", 0.4941, 0, 0.2545]], "relaxed_in": "r²SCAN+rVV10", "starting_structure": "a calculated one from the Alexandria database"}, "values": {"band_gap_eV": 2.21, "gap_type": "indirect", "valence_top_at": "Γ", "conduction_bottom_at": "zone-boundary point k = (1, 0, 0)", "least_direct_gap_eV": 2.39, "least_direct_gap_at": "near k = (0.44, 0, 0)", "band_gap_with_spin_orbit_eV": 1.92, "least_direct_gap_with_spin_orbit_eV": 2.12}, "ground_state": {"method": "r²SCAN+rVV10", "program": "dft", "energy_above_hull_meV_per_atom": 24, "band_gap_eV": 1.82, "band_gap_with_spin_orbit_eV": 1.57, "magnetic_order": "none"}, "run_times": {"this_property": ["HSE06 single point with band energies, 2 runs (12 atoms): 34 s (30 k-points, bands at 4 k-points) and 46 s (10 k-points, bands at 2 k-points) on 16 vCPUs.", "HSE06+SOC single point with band energies (12 atoms, 10 k-points, bands at 2 k-points): 64 s on 32 vCPUs (AMD EPYC).", "Together these used 55 vCPU-minutes."]}}